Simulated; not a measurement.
{"fragment": "BH2F", "formula": "BH2F", "face": "Mo(321)", "about": "Part of a network of reactions for the thermal atomic layer deposition of Mo on itself. The slab was cut from the crystal at rev-vdW-DF2's lattice (a = 3.149 Å), and is 8.2 Å thick, with its lowest 45% of atoms held. It has narrow (110) terraces, between close-packed steps. In rev-vdW-DF2's tests of this slab with Cl, CO and an adatom, a finer k-mesh than the energies' moved an energy of adsorption by up to 0.02 eV (0.9%), a wider cell (where the site was the same) by 0.010 eV (0.5%), and more held layers by 0.007 eV (0.4%), where the percentages are of those energies' mean size.", "method": "Plane-wave PAW DFT. rev-vdW-DF2 made the structures and vibrations, from starts that learned potentials proposed, and r²SCAN+rVV10, optB88-vdW and RPBE are single points on those structures. optB88-vdW is close kin to rev-vdW-DF2, so their agreement shows little, and RPBE has no dispersion, so it binds large fragments too weakly. A star marks what is adsorbed. Each fragment is alone in its cell on a clean face, where a film that grows is crowded and rough. Energies are electronic, with no zero-point energy unless they say so. The slab is Mo66, with its lowest 30 atoms held, in a cell of 1.11 nm² by 22.5 Å, with a dipole correction. Its k-mesh is 2×2 shifted for structures and 3×3 for energies, which are extrapolated from a Gaussian smearing of 0.2 eV. Each energy had a search for lower electronic states. rev-vdW-DF2's also tested for a magnet, and the other methods have spin only where it found one. Free molecules and solids were relaxed in rev-vdW-DF2 too, in cells and meshes of their own, and each method has one cutoff for them and the slab. Atoms count as bonded within 1.22 times the sum of their covalent radii plus 0.1 Å, and hollows of different stacking aren't told apart. Wavenumbers are with the slab held still, so by the reduced mass the stretch of a bond to one of its atoms is too low, by up to about half where that atom is much the lighter.", "search": "The learned potential PET-MAD relaxed 40 starts, which were made by docking it at random sites. It then tried 16 changes to the lowest. Another learned potential relaxed 96 more starts. DFT relaxed 5 of the proposed structures.", "known_errors": ["Against 9 binding energies of H, O and small molecules on Ru, Rh and Ir, derived from measurements, the mean absolute error was 0.33 eV (29% of the mean size) in rev-vdW-DF2, 0.49 (43%) in r²SCAN+rVV10, 0.33 (29%) in optB88-vdW and 0.29 (25%) in RPBE. In rev-vdW-DF2, all of them were too strong. RPBE's error is mostly that of NH₃ and two alkanes, which it binds too weakly or not at all. In rev-vdW-DF2, 7 differences between them of over 0.2 eV (0.61 on average) were 25% off, and 100% had the right sign. So rev-vdW-DF2 missed our pass mark (0.2 eV and 25%, with differences under 50% off and 85% right in sign). Trends between faces are barely tested. No measured case had a halogen, a precursor or a large ligand, or was on Mo or a compound.", "A random 75 early fragments were searched again, about three times as hard and from another seed. In rev-vdW-DF2 that found a state over 0.1 eV lower (3% of a mean formation energy) in 6 of them, by at most 0.8 eV. The larger ones among them had had about 50 to 65 starts on PET-MAD, where later ones have 112."], "first_starts_that_became_something_else_on_PET-MAD": {"BF* + 2 H*": 1}, "adsorption_energy_eV": {"reaction": "BH2F(g) → BH2F*", "rev-vdW-DF2": -1.99, "r²SCAN+rVV10": -2.23, "optB88-vdW": -1.87, "RPBE": -1.39, "range": "0.84 eV, 45% of their mean size (0.36 eV without RPBE)", "signs": "agree"}, "formation_energy_eV": {"reaction": "BH3(g) + HF(g) → BH2F* + H2(g)", "rev-vdW-DF2": -3.42, "r²SCAN+rVV10": -3.65, "optB88-vdW": -3.33, "RPBE": -2.7, "range": "0.95 eV, 29% of their mean size (0.32 eV without RPBE)", "signs": "agree"}, "desorption": {"about": "Whole, by detailed balance with an ideal gas, assuming that every collision sticks with no barrier, on 15 sites a nm². It may react sooner. The adsorbate's atoms vibrate harmonically on a rigid slab, with imaginary modes and those under 50 cm⁻¹ raised to that, which understates the entropy of what is loosely bound.", "°C": [200, 300, 400], "rev-vdW-DF2_zero_point_change_on_adsorbing_eV": 0.0, "free_energy_of_adsorption_at_10_Pa_eV": {"rev-vdW-DF2": [-0.8, -0.55, -0.3], "r²SCAN+rVV10": [-1.03, -0.78, -0.53], "optB88-vdW": [-0.68, -0.42, -0.18], "RPBE": [-0.19, 0.06, 0.3]}, "log10_rate_constant_per_s": {"rev-vdW-DF2": [-4.3, -0.7, 1.8], "r²SCAN+rVV10": [-6.8, -2.7, 0.1], "optB88-vdW": [-3.0, 0.4, 2.8], "RPBE": [2.1, 4.6, 6.4], "range": [8.9, 7.3, 6.3], "range_without_RPBE": [3.8, 3.1, 2.7]}}, "in_rev-vdW-DF2": {"bonded": "B to 3 Mo; H to 1 Mo (×2)", "bonds_to_the_slab_Å": {"B1–Mo(s)": [2.35, 2.37, 2.55], "H2–Mo(s)": [1.88], "H3–Mo(s)": [1.87]}, "own_bonds_Å": {"B1–H2": 1.33, "B1–H3": 1.33, "B1–F4": 1.41}, "bader_charge_e": -0.77, "bader_charges_e": {"B1": 1.11, "H2": -0.5, "H3": -0.52, "F4": -0.86}, "work_function_eV": {"clean": 4.45, "with_it": 4.51}, "d_band_centre_of_the_bonded_atoms_when_clean_eV": -0.22, "largest_move_of_a_slab_atom_Å": 0.09, "wavenumbers_cm-1": "98 106 216 350 371 553 780 948 1449 1523 1611 1657", "poses_and_their_eV_above_it_on_the_structures_mesh": [["B to 3 Mo; H to 1 Mo (×2)", 0.0], ["B to 4 Mo; H to 1 Mo (×2); F to 1 Mo", 0.04], ["B to 3 Mo; H to 1 Mo (×2); F to 1 Mo", 0.04], ["B to 3 Mo; H to 1 Mo (×2)", 0.07], ["B to 3 Mo; H to 1 Mo (×2); F to 1 Mo", 0.12]], "structure_Å": "B1 0.00 0.00 0.76; H2 -0.31 1.25 1.09; H3 1.27 -0.21 1.09; F4 -0.72 -0.80 1.67; Mo(s) -1.05 -0.58 -1.49; Mo(s) -0.10 1.86 -0.67; Mo(s) 1.89 -0.08 -0.67"}, "run_times": ["a search for a fragment's poses with the learned potential PET-MAD (70 atoms): 123 s on 16 vCPUs (AMD EPYC).", "relaxations with a learned potential, and not DFT (70 atoms): 12 s on one shared H100.", "rev-vdW-DF2 relaxation of a slab, 6 runs (66 to 70 atoms): 29 to 328 s each on 16 vCPUs (AMD EPYC, Intel Xeon).", "rev-vdW-DF2 single point on a slab, with a search for lower electronic states, 4 runs (66 to 70 atoms): 15 to 332 s each on 16 vCPUs (AMD EPYC).", "r²SCAN+rVV10 single point on a slab, with a search for lower electronic states, 2 runs (66 to 70 atoms): 109 to 179 s each on 16 vCPUs (AMD EPYC).", "optB88-vdW single point on a slab, with a search for lower electronic states, 2 runs (66 to 70 atoms): 31 to 96 s each on 16 vCPUs (AMD EPYC, Intel Xeon).", "RPBE single point on a slab, with a search for lower electronic states, 2 runs (66 to 70 atoms): 29 to 62 s each on 16 vCPUs (AMD EPYC, Intel Xeon).", "rev-vdW-DF2 force constants of an adsorbate by finite differences in the DFT code (70 atoms): 380 s on 16 vCPUs (AMD EPYC)."]}